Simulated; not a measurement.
{"series": "Wet etching of Si(GeH₃)(SiH₃)₂–H, with 3 further water molecules", "what_changes": "the etchant", "about": "These values are gathered from the members' own records, and the series may have further members that aren't given here. A pair of members is compared in the methods that have both. The methods disagree on it if two put it in opposite orders, each by more than any stated margin, and it's otherwise too close to tell if one is within that margin. Signs are counted likewise. A percentage is null where the mean size is within the margin. Agreement between methods doesn't show that they're right.", "quantities": [{"quantity": "the free-energy barrier at 25 °C, in kJ/mol, as the largest rise from the separate reactants, their complex or an intermediate", "methods_and_checks": ["Each cluster is a free molecule, whose name gives the bond that breaks after a dash, or as atoms 1 and 2 of its SMILES, and one step's rate isn't a film's etch rate. The functionals' values are def2-TZVPD single points by PySCF 2.15.1, in SMD water unless another continuum is named, on B3LYP-D4's structures, which a learned potential proposed, and with B3LYP-D4's vibrations. Any CCSD(T) is Psi4 1.11's DLPNO, with MP2's correction to the basis limit and ωB97M-V's solvation. The separate reactants are the cluster alone, and the etchant with its waters, each at 1 mol/L but for water, which is pure. Every method's barrier is along the path whose top is the lowest found by ωB97M-V, though it may start from a minimum beside that path, and every method's highest free energy is on that same path, which needn't be the lowest by the other methods. These calculations missed their check against measurements. ωB97M-V's barriers are 13 kJ/mol (17%) off on average for molecules in water, and order 49 of 53 clearly different pairs rightly, but its differences are about as far off as the measured ones are large. Against films' etch rates it's 27 kJ/mol (30%) off for Si, Ge and their compounds, and 44 (54%) too low for metals' oxides. It orders only 24 of 35 clear pairs of films rightly, and wrongly makes nitride faster than silica in dilute HF, and Ge slower than Si in H₂O₂.", {"for": ["OH⁻"], "about": "Water's own path also runs in such a bath, so a barrier above water's doesn't mean that this etchant slows the step."}, {"for": ["H₂O₂, as an oxidant", "HO₂⁻, as an oxidant", "peracetic acid, as an oxidant"], "about": "In our oxidations by peroxides, ωB97M-V is on average 14 kJ/mol (about 12% of the barrier) above CCSD(T) at 100 highest saddles whose O–O is over 1.7 Å, by up to 49, but on average level with it at 292 shorter ones. So a barrier with a long O–O is probably too high, and its choice between two mechanisms with unlike O–O lengths is unreliable."}, {"for": ["H₂O₂, as an oxidant", "HO₂⁻, as an oxidant", "peracetic acid, as an oxidant"], "about": "The products' complex is the lowest oxidised form that was found, which may lie further steps beyond the last saddle."}], "members": [{"member": "water", "note": "Associative.", "ωB97M-V": 141.3, "PBE0-D3(BJ)": 127.8, "r²SCAN-D4": 118.5, "LC-ωPBE-D3(BJ)": 143.3, "ωB97M-V in C-PCM": 149.0}, {"member": "OH⁻", "note": "Associative.", "ωB97M-V": 77.6, "PBE0-D3(BJ)": 79.7, "r²SCAN-D4": 77.2, "LC-ωPBE-D3(BJ)": 87.6, "ωB97M-V in C-PCM": 70.1}, {"member": "HF", "note": "Associative.", "ωB97M-V": 90.0, "PBE0-D3(BJ)": 84.1, "r²SCAN-D4": 78.4, "LC-ωPBE-D3(BJ)": 92.4, "ωB97M-V in C-PCM": 103.1}, {"member": "F⁻", "note": "Associative.", "ωB97M-V": 130.7, "PBE0-D3(BJ)": 124.8, "r²SCAN-D4": 114.8, "LC-ωPBE-D3(BJ)": 136.2, "ωB97M-V in C-PCM": 130.0}, {"member": "HF₂⁻", "note": "Direct.", "ωB97M-V": 86.8, "PBE0-D3(BJ)": 98.5, "r²SCAN-D4": 92.0, "LC-ωPBE-D3(BJ)": 92.3, "ωB97M-V in C-PCM": 102.1}, {"member": "H₂O₂, as an oxidant", "note": "Oxidation in several steps.", "ωB97M-V": 145.8, "PBE0-D3(BJ)": 131.7, "r²SCAN-D4": 101.1, "LC-ωPBE-D3(BJ)": 166.9, "ωB97M-V in C-PCM": 145.4}, {"member": "HO₂⁻, as an oxidant", "note": "Oxidation in several steps.", "ωB97M-V": 107.6, "PBE0-D3(BJ)": 92.1, "r²SCAN-D4": 56.2, "LC-ωPBE-D3(BJ)": 136.4, "ωB97M-V in C-PCM": 99.9}, {"member": "peracetic acid, as an oxidant", "note": "Oxidation in one step. Its record lists a doubt.", "ωB97M-V": 143.8, "LC-ωPBE-D3(BJ)": 162.6, "ωB97M-V in C-PCM": 156.3}]}, {"quantity": "the path's highest free energy above the separate reactants at 25 °C, in kJ/mol", "methods_and_checks": ["Each cluster is a free molecule, whose name gives the bond that breaks after a dash, or as atoms 1 and 2 of its SMILES, and one step's rate isn't a film's etch rate. The functionals' values are def2-TZVPD single points by PySCF 2.15.1, in SMD water unless another continuum is named, on B3LYP-D4's structures, which a learned potential proposed, and with B3LYP-D4's vibrations. Any CCSD(T) is Psi4 1.11's DLPNO, with MP2's correction to the basis limit and ωB97M-V's solvation. The separate reactants are the cluster alone, and the etchant with its waters, each at 1 mol/L but for water, which is pure. Every method's barrier is along the path whose top is the lowest found by ωB97M-V, though it may start from a minimum beside that path, and every method's highest free energy is on that same path, which needn't be the lowest by the other methods. These calculations missed their check against measurements. ωB97M-V's barriers are 13 kJ/mol (17%) off on average for molecules in water, and order 49 of 53 clearly different pairs rightly, but its differences are about as far off as the measured ones are large. Against films' etch rates it's 27 kJ/mol (30%) off for Si, Ge and their compounds, and 44 (54%) too low for metals' oxides. It orders only 24 of 35 clear pairs of films rightly, and wrongly makes nitride faster than silica in dilute HF, and Ge slower than Si in H₂O₂.", {"for": ["OH⁻"], "about": "Water's own path also runs in such a bath, so a barrier above water's doesn't mean that this etchant slows the step."}, {"for": ["H₂O₂, as an oxidant", "HO₂⁻, as an oxidant", "peracetic acid, as an oxidant"], "about": "In our oxidations by peroxides, ωB97M-V is on average 14 kJ/mol (about 12% of the barrier) above CCSD(T) at 100 highest saddles whose O–O is over 1.7 Å, by up to 49, but on average level with it at 292 shorter ones. So a barrier with a long O–O is probably too high, and its choice between two mechanisms with unlike O–O lengths is unreliable."}, {"for": ["H₂O₂, as an oxidant", "HO₂⁻, as an oxidant", "peracetic acid, as an oxidant"], "about": "The products' complex is the lowest oxidised form that was found, which may lie further steps beyond the last saddle."}], "members": [{"member": "water", "ωB97M-V": 141.3, "PBE0-D3(BJ)": 127.8, "r²SCAN-D4": 118.5, "LC-ωPBE-D3(BJ)": 143.3, "ωB97M-V in C-PCM": 149.0}, {"member": "OH⁻", "ωB97M-V": 77.6, "PBE0-D3(BJ)": 79.7, "r²SCAN-D4": 77.2, "LC-ωPBE-D3(BJ)": 87.6, "ωB97M-V in C-PCM": 70.1}, {"member": "HF", "ωB97M-V": 90.0, "PBE0-D3(BJ)": 84.1, "r²SCAN-D4": 78.4, "LC-ωPBE-D3(BJ)": 92.4, "ωB97M-V in C-PCM": 103.1}, {"member": "F⁻", "ωB97M-V": 130.7, "PBE0-D3(BJ)": 124.8, "r²SCAN-D4": 114.8, "LC-ωPBE-D3(BJ)": 136.2, "ωB97M-V in C-PCM": 130.0}, {"member": "HF₂⁻", "ωB97M-V": 86.8, "PBE0-D3(BJ)": 98.5, "r²SCAN-D4": 92.0, "LC-ωPBE-D3(BJ)": 92.3, "ωB97M-V in C-PCM": 102.1}, {"member": "H₂O₂, as an oxidant", "ωB97M-V": 145.8, "PBE0-D3(BJ)": 131.7, "r²SCAN-D4": 101.1, "LC-ωPBE-D3(BJ)": 166.9, "ωB97M-V in C-PCM": 145.4}, {"member": "HO₂⁻, as an oxidant", "ωB97M-V": 107.6, "PBE0-D3(BJ)": 92.1, "r²SCAN-D4": 56.2, "LC-ωPBE-D3(BJ)": 136.4, "ωB97M-V in C-PCM": 99.9}, {"member": "peracetic acid, as an oxidant", "ωB97M-V": 143.8, "LC-ωPBE-D3(BJ)": 162.6, "ωB97M-V in C-PCM": 156.3}]}, {"quantity": "the free energy of the whole reaction with the neutral reagent, between separate molecules with no explicit water at 25 °C, in kJ/mol", "methods_and_checks": ["Each cluster is a free molecule, whose name gives the bond that breaks after a dash, or as atoms 1 and 2 of its SMILES, and one step's rate isn't a film's etch rate. The functionals' values are def2-TZVPD single points by PySCF 2.15.1, in SMD water unless another continuum is named, on B3LYP-D4's structures, which a learned potential proposed, and with B3LYP-D4's vibrations. Any CCSD(T) is Psi4 1.11's DLPNO, with MP2's correction to the basis limit and ωB97M-V's solvation. The separate reactants are the cluster alone, and the etchant with its waters, each at 1 mol/L but for water, which is pure.", "Against eight measured equilibria, ωB97M-V's net reactions are 28 kJ/mol (109%) too favourable for the four in which HF replaces a borate's OH, and 6 (47%) off on average for the rest.", {"for": ["HF"], "about": "Against the NBS tables (Wagman et al., J. Phys. Chem. Ref. Data 11, Suppl. 2, 1982), ωB97M-V in SMD hydrates a lone HF 14 kJ/mol (43%) too weakly, and a water 4 kJ/mol (16%) too strongly, which by itself makes the side with HF too high."}], "members": [{"member": "water", "ωB97M-V": -35.6, "PBE0-D3(BJ)": -28.5, "r²SCAN-D4": -39.9, "LC-ωPBE-D3(BJ)": -31.5, "CCSD(T)": -33.2, "ωB97M-V in C-PCM": -43.1}, {"member": "HF", "ωB97M-V": -67.3, "PBE0-D3(BJ)": -57.5, "r²SCAN-D4": -72.3, "LC-ωPBE-D3(BJ)": -61.5, "CCSD(T)": -64.0, "ωB97M-V in C-PCM": -71.0}, {"member": "H₂O₂, as an oxidant", "ωB97M-V": -393.1, "PBE0-D3(BJ)": -386.8, "r²SCAN-D4": -389.1, "LC-ωPBE-D3(BJ)": -393.6, "CCSD(T)": -403.5, "ωB97M-V in C-PCM": -390.7}, {"member": "peracetic acid, as an oxidant", "ωB97M-V": -396.4, "PBE0-D3(BJ)": -387.8, "r²SCAN-D4": -383.0, "LC-ωPBE-D3(BJ)": -397.9, "CCSD(T)": -404.1, "ωB97M-V in C-PCM": -392.1}], "agreement": {"margin": 4.0, "all methods": {"on_each_member's_sign": {"agree": 4, "disagree": 0}, "on_each_pair's_order": {"agree": 5, "disagree": 1}}, "PBE0-D3(BJ) against ωB97M-V": {"on_each_member's_sign": {"agree": 4, "disagree": 0}, "on_each_pair's_order": {"agree": 5, "disagree": 0, "too_close_to_tell": 1}, "mean_difference": 7.95, "mean_absolute_difference_as_percent_of_the_mean_size": 3.6, "mean_absolute_difference_in_changes_between_members_as_percent_of_their_mean_size": 0.9}, "r²SCAN-D4 against ωB97M-V": {"on_each_member's_sign": {"agree": 4, "disagree": 0}, "on_each_pair's_order": {"agree": 5, "disagree": 0, "too_close_to_tell": 1}, "mean_difference": 2.02, "mean_absolute_difference_as_percent_of_the_mean_size": 3.0, "mean_absolute_difference_in_changes_between_members_as_percent_of_their_mean_size": 4.5}, "LC-ωPBE-D3(BJ) against ωB97M-V": {"on_each_member's_sign": {"agree": 4, "disagree": 0}, "on_each_pair's_order": {"agree": 5, "disagree": 0, "too_close_to_tell": 1}, "mean_difference": 1.97, "mean_absolute_difference_as_percent_of_the_mean_size": 1.3, "mean_absolute_difference_in_changes_between_members_as_percent_of_their_mean_size": 1.9}, "CCSD(T) against ωB97M-V": {"on_each_member's_sign": {"agree": 4, "disagree": 0}, "on_each_pair's_order": {"agree": 5, "disagree": 0, "too_close_to_tell": 1}, "mean_difference": -3.1, "mean_absolute_difference_as_percent_of_the_mean_size": 2.7, "mean_absolute_difference_in_changes_between_members_as_percent_of_their_mean_size": 3.6}, "ωB97M-V in C-PCM against ωB97M-V": {"on_each_member's_sign": {"agree": 4, "disagree": 0}, "on_each_pair's_order": {"agree": 5, "disagree": 0, "too_close_to_tell": 1}, "mean_difference": -1.13, "mean_absolute_difference_as_percent_of_the_mean_size": 2.0, "mean_absolute_difference_in_changes_between_members_as_percent_of_their_mean_size": 2.9}}}]}